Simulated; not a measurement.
{"material": "amorphous P₂Ti₂O₉ on GaN", "family": "amorphous insulators on GaN and silicon carbide", "design": {"channel": "GaN", "host": "Ti", "guest": "P", "share": 0.5, "nitrogen": 0}, "what": "one cell of amorphous P₂Ti₂O₉", "formula": "Ti16O72P16", "method": "Quenched from the melt with the learned potential PET-MAD, which also gave the vibrations, and relaxed with its cell in r²SCAN (our DFT code). The gap with vibrations is from one snapshot, so its difference from the gap at rest is noisy. A gap is at Γ. It passes over one filled level for every 20 anions, and up to as many empty ones that are spread over fewer than ten atoms. The optical permittivity is from r²SCAN in VASP.", "check_against_measurements": {"summary": "Barriers for holes were compared with 18 photoemission values from three groups, mostly of simple oxides on GaN. A change of insulator within one group's values was 0.63 eV off, against 1.03 eV for predicting no change, but among the metal oxides alone it was hardly better than predicting no change. Barriers for electrons failed the same check (1.6 eV off, no better than no change), and oxynitrides, the interface's own dipole and the other properties are unchecked.", "properties": {"barrier for holes": {"bar": "missed, with an error in a change of 0.63 eV, where 0.5 was allowed and predicting no change gives 1.03", "least_change_taken_as_resolved": "0.65 eV"}}, "failed": {"barrier for electrons": "an error in a change of 1.63 eV, against a bar of 0.50 and 1.60 for predicting no change"}}, "known_limit": "Against 12 measured cases on GaN and SiC, ten of this method's conduction edges were within about 0.8 eV, as often high as low. MgO's was about 3 eV too low, and that of an oxide of Al and Ti 1.5 eV too high. So a change in the barrier for electrons between insulators was no better than predicting none.", "caveats": ["By our own rule, a cell is partly crystallised if its cations' strongest Bragg peak is over half a perfect crystal's. Glassy ones have 0.15 to 0.4 of it, and some lie between.", "The hybrid's gaps of these glasses can miss those of real films by about 2 eV either way. Silica's is 9.9 eV against a measured 8.9 (Afanas'ev and Stesmans, 2000), and MgO's barriers on GaN are 2.3 eV for holes and 0.1 for electrons, against a measured 1.2 and 2.8 (Supardan and colleagues, 2019)."], "quench_ps": 14.4, "partly_crystallised": false, "density_g_cm3": 2.374, "optical_permittivity_zz": 2.82, "gap_ev": {"r2scan": 2.989, "hse06": 4.083, "dielectric_dependent_pbe0": 5.887, "dielectric_dependent_pbe0_with_vibrations": 5.701}, "cations": {"P": {"anions_around": 4.0, "median_bond_angstrom": 1.535}, "Ti": {"anions_around": 5.25, "median_bond_angstrom": 1.911}}, "largest_force_left_ev_angstrom": 0.041, "structure_from_learned_potential": {"lattice_angstrom": [[11.854, 0.0, 0.0], [0.0, 11.854, 0.0], [0.0, 0.0, 11.854]], "sites_fractional": [["P", 0.4783, 0.2423, 0.3779], ["O", 0.3173, 0.2651, 0.0115], ["O", 0.953, 0.0743, 0.0839], ["P", 0.7629, 0.7565, 0.6086], ["O", 0.4359, 0.1842, 0.4947], ["O", 0.8913, 0.4465, 0.6397], ["O", 0.6001, 0.2083, 0.3656], ["O", 0.1108, 0.212, 0.0367], ["O", 0.4056, 0.1956, 0.284], ["O", 0.4648, 0.3665, 0.3997], ["O", 0.4126, 0.9902, 0.5587], ["O", 0.2385, 0.1583, 0.6135], ["O", 0.1414, 0.5538, 0.145], ["O", 0.2261, 0.1599, 0.404], ["Ti", 0.3471, 0.2675, 0.6631], ["P", 0.2691, 0.9863, 0.869], ["O", 0.0562, 0.4553, 0.7864], ["O", 0.1683, 0.4056, 0.9769], ["P", 0.178, 0.6177, 0.6161], ["Ti", 0.6205, 0.6191, 0.2872], ["O", 0.5546, 0.4782, 0.2151], ["P", 0.3848, 0.146, 0.0191], ["Ti", 0.506, 0.5445, 0.9057], ["O", 0.6811, 0.7724, 0.3029], ["O", 0.2668, 0.5894, 0.5284], ["O", 0.1349, 0.7346, 0.596], ["O", 0.4866, 0.6869, 0.9615], ["Ti", 0.3607, 0.4756, 0.4649], ["O", 0.0736, 0.5379, 0.594], ["O", 0.0879, 0.6166, 0.3462], ["O", 0.3241, 0.0792, 0.1112], ["O", 0.113, 0.7596, 0.1878], ["Ti", 0.3859, 0.7799, 0.0285], ["P", 0.0147, 0.4394, 0.6658], ["O", 0.0174, 0.1726, 0.4709], ["O", 0.6122, 0.0757, 0.5509], ["O", 0.4732, 0.6755, 0.3243], ["O", 0.2783, 0.9612, 0.7444], ["Ti", 0.8475, 0.3277, 0.2685], ["P", 0.6512, 0.4732, 0.1291], ["O", 0.0675, 0.3304, 0.6217], ["P", 0.198, 0.3074, 0.0516], ["Ti", 0.2708, 0.0981, 0.2653], ["Ti", 0.2181, 0.4625, 0.8354], ["O", 0.9039, 0.5738, 0.4424], ["O", 0.4263, 0.8362, 0.1636], ["P", 0.5469, 0.4651, 0.6472], ["O", 0.8102, 0.3787, 0.4043], ["O", 0.2087, 0.3372, 0.1755], ["Ti", 0.0191, 0.8466, 0.5509], ["Ti", 0.7804, 0.4945, 0.5126], ["P", 0.9457, 0.5862, 0.322], ["Ti", 0.7241, 0.1197, 0.4194], ["O", 0.2906, 0.3596, 0.5416], ["O", 0.1172, 0.3681, 0.393], ["O", 0.6798, 0.8139, 0.5124], ["O", 0.2899, 0.4946, 0.328], ["O", 0.2717, 0.6908, 0.0675], ["O", 0.5057, 0.1624, 0.0214], ["O", 0.2635, 0.3347, 0.7727], ["O", 0.9792, 0.2599, 0.1957], ["O", 0.3651, 0.4994, 0.8936], ["O", 0.6787, 0.5546, 0.4023], ["O", 0.0634, 0.8223, 0.3878], ["O", 0.6031, 0.4637, 0.0068], ["O", 0.8062, 0.1813, 0.3123], ["O", 0.659, 0.425, 0.6006], ["Ti", 0.4069, 0.8072, 0.3123], ["O", 0.459, 0.1458, 0.6923], ["O", 0.7392, 0.8122, 0.7154], ["O", 0.8859, 0.7742, 0.5596], ["O", 0.8222, 0.1471, 0.5441], ["O", 0.2572, 0.7467, 0.3397], ["O", 0.1219, 0.1025, 0.2153], ["O", 0.7172, 0.9695, 0.3727], ["O", 0.0267, 0.887, 0.7064], ["O", 0.5611, 0.5345, 0.7583], ["O", 0.7388, 0.3794, 0.1575], ["O", 0.9401, 0.9802, 0.5085], ["O", 0.9956, 0.1072, 0.6695], ["O", 0.48, 0.5337, 0.5593], ["O", 0.1565, 0.9609, 0.5577], ["P", 0.0283, 0.1541, 0.1379], ["Ti", 0.1566, 0.4574, 0.2717], ["O", 0.2246, 0.5912, 0.7339], ["O", 0.7053, 0.5905, 0.148], ["O", 0.4741, 0.3626, 0.6794], ["O", 0.144, 0.0175, 0.8802], ["P", 0.1312, 0.7422, 0.3183], ["O", 0.5251, 0.8849, 0.3887], ["P", 0.9431, 0.1024, 0.5502], ["P", 0.6532, 0.8587, 0.3923], ["Ti", 0.1419, 0.2675, 0.4974], ["P", 0.4918, 0.09, 0.5815], ["O", 0.3437, 0.0922, 0.9008], ["O", 0.9014, 0.6764, 0.2517], ["O", 0.3054, 0.9742, 0.3475], ["O", 0.7435, 0.63, 0.5986], ["P", 0.1415, 0.6686, 0.0872], ["O", 0.3151, 0.8907, 0.9428], ["O", 0.0755, 0.6843, 0.9852], ["Ti", 0.2699, 0.0388, 0.5015], ["Ti", 0.1111, 0.0038, 0.7166], ["O", 0.9659, 0.4681, 0.2678]]}, "structure_after_r2scan": {"lattice_angstrom": [[11.814, 0.243, -0.284], [0.243, 12.039, 0.031], [-0.284, 0.031, 11.88]], "sites_fractional": [["P", 0.4754, 0.2385, 0.3767], ["O", 0.3099, 0.2516, 0.0184], ["O", 0.9421, 0.0941, 0.0817], ["P", 0.7716, 0.763, 0.6001], ["O", 0.4443, 0.187, 0.4967], ["O", 0.8958, 0.4465, 0.6402], ["O", 0.5988, 0.2059, 0.3633], ["O", 0.1004, 0.2232, 0.0395], ["O", 0.4003, 0.1859, 0.2871], ["O", 0.4568, 0.3616, 0.3909], ["O", 0.4223, 0.994, 0.5604], ["O", 0.2507, 0.1601, 0.6107], ["O", 0.1246, 0.5568, 0.1402], ["O", 0.2268, 0.1547, 0.4051], ["Ti", 0.3603, 0.2661, 0.6609], ["P", 0.2754, 0.9845, 0.8729], ["O", 0.0661, 0.4496, 0.7846], ["O", 0.1743, 0.4048, 0.9746], ["P", 0.1775, 0.6129, 0.6175], ["Ti", 0.6169, 0.6246, 0.2865], ["O", 0.549, 0.4887, 0.2111], ["P", 0.3844, 0.1362, 0.0331], ["Ti", 0.5071, 0.543, 0.9045], ["O", 0.673, 0.7747, 0.2947], ["O", 0.2606, 0.581, 0.5291], ["O", 0.1351, 0.7311, 0.5988], ["O", 0.4801, 0.6795, 0.9662], ["Ti", 0.3553, 0.471, 0.4612], ["O", 0.0716, 0.5388, 0.5962], ["O", 0.0848, 0.6188, 0.3478], ["O", 0.3224, 0.068, 0.1179], ["O", 0.1036, 0.7586, 0.189], ["Ti", 0.3735, 0.7661, 0.0322], ["P", 0.0214, 0.4383, 0.6635], ["O", 0.0178, 0.1773, 0.4671], ["O", 0.6214, 0.0696, 0.5487], ["O", 0.4725, 0.6786, 0.3325], ["O", 0.2851, 0.9632, 0.7484], ["Ti", 0.8466, 0.3261, 0.2777], ["P", 0.6484, 0.477, 0.133], ["O", 0.0749, 0.3321, 0.6164], ["P", 0.1952, 0.3074, 0.0539], ["Ti", 0.2688, 0.0901, 0.2685], ["Ti", 0.2278, 0.4538, 0.835], ["O", 0.9053, 0.5733, 0.4445], ["O", 0.4122, 0.8256, 0.1659], ["P", 0.5492, 0.4661, 0.6449], ["O", 0.8168, 0.3805, 0.4107], ["O", 0.2073, 0.3406, 0.1765], ["Ti", 0.0224, 0.8499, 0.547], ["Ti", 0.7844, 0.5004, 0.5157], ["P", 0.9416, 0.5898, 0.325], ["Ti", 0.7263, 0.1158, 0.4134], ["O", 0.2938, 0.3556, 0.5388], ["O", 0.1208, 0.3677, 0.389], ["O", 0.6808, 0.8147, 0.5029], ["O", 0.2815, 0.4998, 0.3246], ["O", 0.2545, 0.6855, 0.0625], ["O", 0.504, 0.1564, 0.0467], ["O", 0.2793, 0.3297, 0.7723], ["O", 0.9807, 0.2665, 0.2046], ["O", 0.3709, 0.4918, 0.9], ["O", 0.6786, 0.5586, 0.4031], ["O", 0.0609, 0.8234, 0.3866], ["O", 0.6055, 0.4635, 0.0082], ["O", 0.8061, 0.1813, 0.3124], ["O", 0.6656, 0.4354, 0.6039], ["Ti", 0.3992, 0.8072, 0.3157], ["O", 0.4755, 0.1445, 0.6924], ["O", 0.7537, 0.8216, 0.7047], ["O", 0.8904, 0.7806, 0.5478], ["O", 0.824, 0.1524, 0.5386], ["O", 0.2535, 0.7431, 0.3426], ["O", 0.12, 0.1035, 0.2124], ["O", 0.714, 0.968, 0.3641], ["O", 0.0282, 0.89, 0.7023], ["O", 0.555, 0.5358, 0.7552], ["O", 0.7344, 0.3808, 0.1684], ["O", 0.9443, 0.9877, 0.5014], ["O", 0.0036, 0.1106, 0.6638], ["O", 0.4776, 0.5296, 0.5514], ["O", 0.1605, 0.9605, 0.5614], ["P", 0.0232, 0.1643, 0.1382], ["Ti", 0.147, 0.4599, 0.2674], ["O", 0.2293, 0.5834, 0.7353], ["O", 0.7032, 0.5897, 0.1521], ["O", 0.4857, 0.361, 0.6732], ["O", 0.1496, 0.0192, 0.8797], ["P", 0.1267, 0.7407, 0.3193], ["O", 0.5208, 0.8913, 0.3791], ["P", 0.9476, 0.1078, 0.5437], ["P", 0.6493, 0.8618, 0.3829], ["Ti", 0.1466, 0.2669, 0.4938], ["P", 0.503, 0.0895, 0.5812], ["O", 0.3529, 0.0817, 0.9119], ["O", 0.8909, 0.6818, 0.2581], ["O", 0.3013, 0.9671, 0.3538], ["O", 0.7562, 0.638, 0.5962], ["P", 0.1243, 0.6716, 0.0849], ["O", 0.3147, 0.8837, 0.9451], ["O", 0.0512, 0.6979, 0.9863], ["Ti", 0.2723, 0.0363, 0.5075], ["Ti", 0.1132, 0.0013, 0.7172], ["O", 0.9635, 0.4747, 0.2697]]}, "run_times": ["r²SCAN and HSE06 on the channel's crystal in our DFT code (4 atoms): 11 s on 16 vCPUs (Intel Xeon).", "melt, quench and vibrations of the glass with PET-MAD, 6 runs (104 atoms): 1,196 to 1,385 s each on 4 vCPUs (Intel Xeon).", "r²SCAN relaxation of the glass in our DFT code, 6 runs (104 atoms): 151 to 1,055 s each on 16 vCPUs (AMD EPYC, Intel Xeon).", "levels of the glass in our DFT code, once with HSE06 and twice with dielectric-dependent PBE0, 6 runs (104 atoms): 420 to 605 s each on 16 vCPUs (AMD EPYC, Intel Xeon).", "melt and quench of the insulator on the channel with PET-MAD, 10 runs (294 atoms): 1,261 to 2,112 s each on 16 vCPUs (AMD EPYC).", "r²SCAN relaxation of the stack in our DFT code, 10 runs (384 atoms): 366 to 934 s each on 16 vCPUs (AMD EPYC, Intel Xeon)."]}